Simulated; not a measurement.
{"formula": "Fr2NpO3", "space_group": "Cmc2_1", "property": "orbital make-up of the electronic states", "method": {"name": "r²SCAN+U (U = 1 eV on Np), with Löwdin's projections of the states", "program": "dft", "known_error": "We haven't tested it with a U on an f shell, and without a U another choice of orbitals often changes a share by 10 to 60% of itself, and typically moves a centre by 0.1 eV, or by 0.3 for an early metal's d and 0.7 for a metal's p."}, "notes": ["The DFT code projects the states on free atoms' orbitals, made orthogonal by Löwdin's method, and our own script averages over energy, so counts and shares are approximate.", "A shell's centre is the mean energy of the middle 80% of its filled states, over all its element's atoms, and its marks are the means around their 10% and 90% points. Its count includes its share of the bonds, so a formally empty shell has one too.", "What a shell has below the lowest energy that is counted, as in the 2s bands of N, O and F, is left out, so its count can be short.", "Energies are from the valence-band top, and states are counted down to −12 eV. A shell may have gaps between its marks, so its centre is a mean and needn't be a level. Weight in a distant band can pull a mark far out, and the centre too.", "The U lowers the filled states of the shell that it acts on and raises the empty ones, so these figures depend on its size.", "In reality the 5f states of Np are much changed by spin–orbit coupling and by correlation, which are left out, so their figures are only a rough guide.", "The shares of the highest filled and the lowest empty state are means over any states that are degenerate with them. Those within 0.3 eV can differ, since a flatter band nearby can outweigh that state.", "The rest of the states lies in shells that aren't named, such as most elements' outer s, or in no orbital, as between the atoms. At the lowest empty state it is so large that the named shells are a poor description. Most metals' empty p shells aren't projected on, so their neighbours' counts and shares take in part of that weight.", "The d shell of Np is wide enough to take in part of the neighbours' states, so its weight in the filled states can be too high.", "The remaining notes are on the crystal's structure and ground state.", "Nearly all the compounds of Fr from which the hull is built are copies of like elements' compounds, so a missing competing phase is likelier than usual.", "The ground state's moments on neptunium are the spins alone, without the orbital moments that spin–orbit coupling brings. The real moments on neptunium, and their order, may be quite different, or they may vanish.", "With spin–orbit coupling a gap in r²SCAN+U is usually too narrow, so it needn't be nearer the real one than the gap without.", "r²SCAN+U can choose the wrong magnetic order, or give one to a crystal that really has none."], "caution": "The crystal's structure or ground state is in some doubt; see the notes after the results.", "structure": {"cell": {"a": 11.853, "b": 7.819, "c": 6.519}, "sites": [["Fr", "8b", 0.1642, 0.1413, 0], ["Np", "4a", 0, 0.4153, 0.4726], ["O", "4a", 0, 0.1565, 0.4299], ["O", "8b", 0.1167, 0.4896, 0.7292]], "relaxed_in": "r²SCAN+U (U = 1 eV on Np)", "starting_structure": "a guess, made by putting other elements into another crystal's structure, with its cell estimated from like compounds, by learned potentials and a fit to DFT's volumes"}, "values": {"filled_shells": {"Np 6d": {"electrons_per_atom": 1.7, "centre_eV": -3.64, "lower_mark_eV": -5.9, "upper_mark_eV": -2.0}, "Np 5f": {"electrons_per_atom": 3.7, "centre_eV": -1.47, "lower_mark_eV": -3.5, "upper_mark_eV": -0.4}, "O 2p": {"electrons_per_atom": 4.9, "centre_eV": -3.01, "lower_mark_eV": -4.2, "upper_mark_eV": -2.0}}, "shares_within_0.3_eV_of_the_valence_band_top_percent": {"Np 5f": 72, "O 2p": 22, "Np 6d": 3, "the rest": 3}, "shares_within_0.3_eV_of_the_conduction_band_bottom_percent": {"Np 5f": 87, "Np 6d": 5, "O 2p": 4, "the rest": 4}, "shares_of_the_highest_filled_state_percent": {"Np 5f": 71, "O 2p": 24, "Np 6d": 2, "the rest": 2}, "shares_of_the_lowest_empty_state_percent": {"Np 5f": 13, "Np 6d": 2, "O 2p": 1, "the rest": 83}, "other_spins_edge_below_the_valence_band_top_eV": 1.85, "other_spins_edge_above_the_conduction_band_bottom_eV": 0.06, "top_and_bottom_have_opposite_spins": true}, "ground_state": {"method": "r²SCAN+U", "program": "dft", "energy_above_hull_meV_per_atom": 0, "magnetic_order": "ferromagnetic", "kind_of_order_is_decided_in_this_method": false}, "notes_on_the_results": {"notes": ["The remaining notes are on the crystal's structure and ground state.", "The magnetic order is undecided, since the lowest states are too close to rank with confidence.", "The gap depends on the order: in r²SCAN+U and on the same k-points, another state, with opposed spins and no net moment, has a gap that is 0.08 eV wider.", "An order of the f orbitals strains the crystal by up to 0.7% and shifts atoms by up to 0.06 Å, which is averaged out in the structure that is given.", "The electrons with a U may settle in several states, and this is the lowest that a search found in this cell."]}, "run_times": {"this_property": ["r²SCAN+U single point with density of states (12 atoms, 4×4×4 k-mesh, 9×9×9 k-mesh for the density of states, spin-polarised): 4.8 min on 16 vCPUs (Intel Xeon)."]}}